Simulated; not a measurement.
{"formula": "BaCuScTe3", "space_group": "P2_1/m", "property": "band gap under pressure", "method": {"name": "r²SCAN+rVV10, from cells of slightly less and more volume with the shape and atoms relaxed, at 0 K", "program": "dft", "known_error": "In our tests of r²SCAN on nine mostly stiff crystals without moments, the gap's dE/d ln V was on average 1.0 eV from the measured one and its dE/dP 7 meV per GPa, though a soft crystal's error per GPa can be many times that."}, "notes": ["The slopes leave out spin–orbit coupling, which can change them.", "The remaining notes are on the crystal's structure and ground state.", "r²SCAN+rVV10 puts Cu's and Ag's filled d levels too high, so such a compound's gap is typically 0.6 to 1.1 eV too narrow, and can close."], "caution": "The crystal's structure or ground state is in some doubt; see the notes after the results.", "values": {"gap_slope_with_pressure_meV_per_GPa": -26.9, "gap_slope_with_log_volume_eV": 1.1, "least_direct_gap_slope_with_log_volume_eV": 1.1, "hydrostatic_bulk_modulus_GPa": 41.0}, "structure": {"cell": {"a": 9.044, "b": 4.304, "c": 9.706, "beta": 106.3}, "sites": [["Ba", "2e", 0.3017, 0.25, 0.248], ["Cu", "2e", 0.4276, 0.25, 0.9193], ["Sc", "2e", 0.8244, 0.25, 0.3457], ["Te", "2e", 0.3888, 0.25, 0.6352], ["Te", "2e", 0.7284, 0.25, 0.0362], ["Te", "2e", 0.9548, 0.25, 0.6603]], "relaxed_in": "r²SCAN+rVV10", "starting_structure": "a calculated one from the Open Quantum Materials Database"}, "ground_state": {"method": "r²SCAN+rVV10", "program": "dft", "energy_above_hull_meV_per_atom": 19, "band_gap_eV": 0.33, "band_gap_with_spin_orbit_eV": 0.23, "magnetic_order": "none"}, "notes_on_the_results": {"notes": ["With 1% less and more volume (steps of 0.01 in ln V), and the shape and atoms relaxed, the pressure changes by +0.42 and −0.40 GPa, which is a bulk modulus of 41.0 GPa. Each 1% of volume changes a by 0.50%, b by 0.23% and c by 0.27%, and the angles too.", "The r²SCAN+rVV10 gap changes by −11 meV when squeezed and by +11 meV when stretched, so dE/d ln V is 1.10 eV and dE/dP is −26.9 meV per GPa.", "The gap stays direct, so the least direct gap has nearly the same slope.", "The remaining notes are on the crystal's structure and ground state.", "The crystal's relaxation moved far from the starting structure.", "The crystal lies 19 meV per atom above another structure of this formula, one from OQMD in space group Cmcm."]}, "run_times": {"this_property": ["r²SCAN+rVV10 relaxation in a fixed cell, 9 runs (12 atoms, 120 k-points): from 8 s (1 step) to 56 s (4 steps) on 16 vCPUs, summing to 4.5 min.", "r²SCAN+rVV10 single point with band energies, 3 runs (12 atoms, 72 k-points, bands at 32 k-points): 10 to 15 s each on 16 vCPUs (Intel Xeon), summing to 36 s.", "Together these used 82 vCPU-minutes."]}}